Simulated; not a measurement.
{"formula": "Al2TeS2", "space_group": "I4_1md", "property": "lattice thermal conductivity", "of": {"temperature_K": 600}, "method": {"name": "the phonons' Boltzmann equation with three-phonon, four-phonon and isotope scattering, and wave-like tunnelling between branches, on forces from r²SCAN+rVV10", "program": "The DFT code, phono3py 4.13 and FourPhonon 1.3, with our own scripts for the force constants", "known_error": "In our test of r²SCAN near 300 K on 44 crystals that are bonded in three dimensions, it lay typically 13% above single crystals' measured values and 50% above polycrystals', and one in ten was off by a factor of 2."}, "notes": ["The crystal is taken as perfectly ordered, and any mixing of its elements on one kind of site, as in a solid solution, would usually lower the conductivity, and greatly if their masses differ widely.", "The conductivity is a mean over directions, for the perfect lattice as it is at 0 K, whether or not that survives to this temperature.", "The force constants were fitted to the forces in 128 randomly displaced supercells, with Born charges found by perturbation theory with r²SCAN.", "The strongest bonds set the cubic forces' share, which says little of a loosely held atom.", "The carriers' medians are weighted by the heat that each mode carries, and that of the free path needn't be the product of the other two. These medians follow whichever modes still carry the heat, so more scattering can raise them.", "Branches are counted from the lowest at each wavevector.", "The phonons' mesh has 810 wavevectors, and a listed mode's share of the heat is that of all its equivalent wavevectors together. The modes nearest Γ also stand for the longer waves that the mesh misses, so their shares, and those of the lowest frequencies, depend on the mesh.", "Tunnelling between branches is in the conductivity, and is left out of the shares of the heat and of the medians.", "Wavevectors q are in the reciprocal axes of the conventional cell.", "The values leave out spin–orbit coupling.", "The remaining notes are on the crystal's structure and ground state.", "The gap in r²SCAN+rVV10 is typically 20 to 30% too narrow, by our tests."], "structure": {"cell": {"a": 7.061, "c": 10.098}, "sites": [["Al", "8b", 0, 0.2178, 0], ["Te", "4a", 0, 0, 0.5903], ["S", "8b", 0, 0.2592, 0.2234]], "relaxed_in": "r²SCAN+rVV10", "starting_structure": "a calculated one, made by putting other elements into a structure from the Materials Project or the Crystallography Open Database and relaxing it with the learned potential PET-OMat"}, "values": {"conductivity_W_per_m_K": 2.5, "conductivity_by_axis_W_per_m_K": {"a": 2.5, "b": 2.5, "c": 2.6}, "isotopically_pure_conductivity_W_per_m_K": 2.5, "conductivity_in_100_nm_grains_W_per_m_K": 1.5, "conductivity_by_axis_within_one_100_nm_grain_W_per_m_K": {"a": 1.5, "b": 1.5, "c": 1.6}, "frequency_below_which_heat_is_carried_in_100_nm_grains_cm-1": {"50%": 52, "90%": 196}, "percent_of_heat_by_the_lowest_three_branches_in_100_nm_grains": 55, "lattice_thermal_diffusivity_mm2_per_s": 1.6, "isochoric_heat_capacity_MJ_per_m3_K": 1.58, "heat_carriers": {"median_free_path_nm": 69, "median_speed_km_per_s": 2.3, "median_lifetime_ps": 27, "percent_of_heat_capacity_that_carries_half_the_heat": 0.39}, "frequency_below_which_heat_is_carried_cm-1": {"50%": 32, "90%": 177}, "percent_of_heat_by_frequency_cm-1": {"0 to 25": 33, "25 to 50": 34, "50 to 75": 9, "75 to 100": 5, "100 to 125": 3, "125 to 150": 2, "150 to 175": 3, "175 to 200": 5, "200 to 225": 2, "over 225": 4}, "percent_of_heat_by_branch": {"1": 20, "2": 27, "3": 25, "4": 1, "5": 5, "6": 1, "7 to 30": 20}, "modes_that_carry_the_most_heat": [{"branch": 3, "at": "q = (1/9, 0, 0)", "equivalent_wavevectors": 4, "frequency_cm-1": 24, "speed_km_per_s": 4.3, "lifetime_ps": 68, "percent_of_heat": 7.0}, {"branch": 2, "at": "q = (1/9, 0, 1/5)", "equivalent_wavevectors": 8, "frequency_cm-1": 23, "speed_km_per_s": 2.6, "lifetime_ps": 76, "percent_of_heat": 5.9}, {"branch": 3, "at": "q = (0, 0, 1/5)", "equivalent_wavevectors": 2, "frequency_cm-1": 28, "speed_km_per_s": 4.0, "lifetime_ps": 76, "percent_of_heat": 4.7}, {"branch": 3, "at": "q = (1/9, 0, 1/5)", "equivalent_wavevectors": 8, "frequency_cm-1": 35, "speed_km_per_s": 3.4, "lifetime_ps": 29, "percent_of_heat": 3.9}, {"branch": 2, "at": "q = (1/9, 1/9, 0)", "equivalent_wavevectors": 4, "frequency_cm-1": 22, "speed_km_per_s": 2.7, "lifetime_ps": 97, "percent_of_heat": 3.6}, {"branch": 1, "at": "q = (1/9, 0, 0)", "equivalent_wavevectors": 4, "frequency_cm-1": 12, "speed_km_per_s": 2.3, "lifetime_ps": 110, "percent_of_heat": 3.2}, {"branch": 2, "at": "q = (1/9, 0, 0)", "equivalent_wavevectors": 4, "frequency_cm-1": 15, "speed_km_per_s": 2.8, "lifetime_ps": 68, "percent_of_heat": 3.0}, {"branch": 1, "at": "q = (1/9, 1/9, 1/5)", "equivalent_wavevectors": 8, "frequency_cm-1": 25, "speed_km_per_s": 2.4, "lifetime_ps": 52, "percent_of_heat": 3.0}], "heat_capacity_weighted_anharmonic_linewidth_percent_of_frequency": 2.4, "cubic_forces_at_classical_thermal_displacements_percent_of_harmonic": 24, "four_phonon_percent_of_heat_carrying_phonons_scattering": 15, "tunnelling_percent_of_conductivity": 6}, "ground_state": {"method": "r²SCAN+rVV10", "program": "dft", "energy_above_hull_meV_per_atom": 0, "magnetic_order": "none"}, "notes_on_the_results": {"notes": ["The conductivity would be 18% higher without four-phonon scattering, and unchanged in the relaxation-time approximation.", "Our own correction for the longest sound waves, which phono3py's mesh samples poorly, gives 16% of the conductivity.", "The grains' walls are taken to scatter every phonon. The conductivity in grains includes 0.14 W/(m K) of tunnelling, which was calculated again with the walls' scattering added to the modes' widths. The values by axis within one grain include tunnelling.", "Tunnelling isn't calculated again for the mean values without four-phonon scattering and with one isotope of each element, but is held at 0.14 W/(m K).", "By the fitted force constants, the lowest optical mode at Γ is 62 cm⁻¹, moving the atoms mostly perpendicular to c, with 84% of its kinetic energy on Te; and the lowest mode of the waves that double the cell, at q = (1/2, 0, 1/2), is 42 cm⁻¹, moving the atoms mostly perpendicular to c, with 77% of its kinetic energy on Te, 12% on S and 11% on Al. A mode can be low because its atoms are heavy, so these shares needn't show which atom is held most loosely.", "A separate calculation of its harmonic spectrum, by frozen waves, found no imaginary mode at its own wavevectors."]}, "run_times": {"this_property": ["Drawing of randomly displaced supercells: 1 s on 4 vCPUs (AMD EPYC).", "r²SCAN+rVV10 single point, 132 runs: from 6 s (50 atoms, 6 k-points) to 17 s (30 atoms, 32 k-points) on 16 vCPUs, summing to 21 min.", "r²SCAN DFPT permittivity and Born charges with their ground state (10 atoms, 75 k-points, further k-points of its own for the field's response): 16 s on 16 vCPUs (AMD EPYC).", "phono3py and FourPhonon, phonon Boltzmann transport with three-phonon scattering and randomly sampled four-phonon processes, after a fit of force constants to given forces (10 atoms, 810 three-phonon q-points): 2.4 min on 16 vCPUs (Intel Xeon).", "Together these used 6.3 vCPU-hours."]}}